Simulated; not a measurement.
{"material": "amorphous SiO₂/largely crystalline HfO₂ with an oxide layer of 50% Ge and 50% Tl", "family": "dipole layers between amorphous silica and largely crystalline hafnia", "design": {"dopant": "Tl", "codopant": "Ge", "share": 50}, "added_cations_1e14_per_cm2": {"Ge": 3.63, "Tl": 3.63}, "method": "Learned potentials made this structure. NEP89 quenched the two films, and PET-MAD relaxed them, and then, with every mass set to 25 u, melted the middle of the stack at 5000 K, held it at 3200 K for 4.5 ps, cooled it to 1400 K in 9 ps and then to 100 K, and relaxed it. r²SCAN at 500 eV (PAW, Γ point, dipole correction) then relaxed it for up to 12 steps, towards 0.12 eV/Å. Atoms tagged 0 stayed where the potentials put them, and those tagged 2 moved as one body. The undoped stacks' and crystalline oxides' values were calculated beforehand in the DFT code, with the same PAW files. A threshold shift is the vacuum step of a blank, which is the same stack with a layer of HfO₂, less this stack's.", "check_against_measurements": "This method missed its check: for six elements, differences between mean shifts were 0.32 V off, where 0.25 was allowed and predicting no change gives 0.44. That supports a large change's direction, and not its size. The other quantities are unchecked. No measured shift was compared for Ge. No measured shift was compared for Tl.", "limits": "There is no silicon channel, gate metal or fixed charge, and the layer was put at the interface by hand. The potentials have no explicit long-range electrostatics. PET-MAD's energies favour large dipoles more than r²SCAN's do, so it probably exaggerates differences between layers. The slab's free faces can set its gap. The melt's height is fixed by an assumed volume for each oxide, which the added thickness mostly repeats.", "note": "This is one small glass. Its step scatters from glass to glass by 0.6 to 1.2 V, depending on the layer, so only the mean of many is a prediction. A state's shares are as the DFT code divides it among the atoms, and another division would give other shares.", "zero_of_the_shifts": "The blank only adds HfO₂ to HfO₂, which should shift nothing, yet its vacuum step lies 0.26 ± 0.05 V from that of the stack with no layer, for an unknown cause. So the zero of these shifts is unsure by about that much, and those from the blank were mostly more negative than the measured ones.", "threshold_shift_of_all_cells_V": {"mean": -0.809, "standard_error": 0.084, "cells": 128, "mean_from_the_stack_with_no_layer": -0.544}, "r2SCAN": {"vacuum_step_hafnia_less_silica_eV": -1.176, "slab_gap_eV": 3.858, "highest_filled_state_shares": {"Si": 0.01, "O": 0.65, "Hf": 0.02, "Tl": 0.31, "Ge": 0.01}, "lowest_empty_state_shares": {"Si": 0.0, "O": 0.46, "Hf": 0.4, "Tl": 0.13, "Ge": 0.0}, "threshold_shift_V": -0.429, "largest_force_left_eV_per_angstrom": 0.113, "dopants": {"Ge": {"effective_coordination_number": 4.11, "oxygen_bond_angstrom": 1.772, "share_of_its_oxygens_on_Si": 0.36, "share_of_its_oxygens_on_Hf": 0.43}, "Tl": {"effective_coordination_number": 4.05, "oxygen_bond_angstrom": 2.679, "share_of_its_oxygens_on_Si": 0.24, "share_of_its_oxygens_on_Hf": 0.65}}, "Si_O_Si_bridges": 45, "oxygens_on_one_Si": 6, "O_O_bonds": 0}, "structure_from_the_learned_potentials": {"cell_angstrom": [10.5, 10.5, 29.0], "elements": "Si Si O O Si O O Si O Si Si Si O O O O Si Si O O O O Si O O O O O Si O Si O O O O O Si O Si O Si O O O O O O O O O Si O Si Si Si Si O Si O O O O O Si Si O O O O O O Si O Hf O Hf O O O O O O O O O Hf O Hf Hf O O O O O O Hf Hf O Hf Hf O O O O O O Hf Hf O Hf Hf Hf O O Hf O Hf O O Hf O Hf O O Hf Hf O Hf O O O O O O Hf O O O O Hf O Hf O O Tl O Ge O O Ge Ge Tl O O Tl O O Tl O O O Ge", "tags": "011000010001101000101101010110100101011010111000000101110001111011010101222121111121211212211212111121122221112122212222222212112221112211221111111111111111111111", "positions_angstrom": [[4.136, 7.156, 6.236], [7.057, 10.034, 12.102], [7.936, 2.899, 11.005], [8.192, 3.64, 8.555], [0.783, 10.255, 5.888], [3.46, 0.611, 8.92], [5.888, 6.121, 8.455], [2.007, 5.949, 11.035], [10.328, 5.417, 7.833], [1.398, 2.364, 6.382], [1.23, 7.497, 5.807], [5.208, 8.015, 11.66], [8.524, 9.566, 11.493], [1.045, 3.868, 5.958], [2.978, 2.45, 10.422], [9.166, 0.664, 8.753], [3.33, 0.616, 7.313], [4.938, 7.411, 8.852], [4.223, 8.635, 12.827], [4.761, 0.127, 6.774], [6.62, 3.624, 13.105], [6.087, 7.125, 12.704], [5.347, 4.935, 7.433], [2.84, 10.188, 11.378], [4.253, 4.158, 8.342], [6.048, 9.267, 11.102], [7.31, 9.97, 6.989], [1.402, 6.281, 9.602], [9.62, 8.414, 11.032], [4.71, 5.647, 6.117], [8.861, 3.681, 9.992], [0.608, 2.029, 7.763], [0.932, 1.259, 5.253], [1.039, 0.68, 9.95], [3.703, 7.352, 7.795], [3.257, 4.938, 10.784], [5.804, 9.42, 7.058], [5.359, 3.282, 10.784], [9.713, 5.589, 11.976], [8.168, 1.87, 6.608], [10.48, 1.534, 9.142], [9.794, 10.191, 6.485], [6.801, 9.54, 13.68], [6.581, 1.095, 12.058], [2.394, 7.342, 11.754], [0.265, 6.257, 5.364], [1.03, 7.616, 7.437], [5.348, 8.243, 5.99], [2.071, 10.156, 6.907], [5.714, 8.797, 8.561], [7.937, 3.423, 6.981], [10.24, 2.864, 10.009], [8.584, 0.428, 7.232], [2.606, 0.857, 10.256], [3.974, 3.695, 9.991], [1.996, 8.91, 12.055], [6.418, 3.913, 6.804], [10.377, 4.962, 6.271], [2.784, 7.264, 5.38], [4.556, 7.29, 10.393], [0.549, 9.054, 11.336], [9.112, 5.171, 10.529], [7.854, 4.617, 15.481], [0.256, 6.779, 8.602], [6.545, 2.688, 11.746], [9.405, 7.173, 12.084], [2.973, 2.084, 6.683], [9.716, 7.751, 9.488], [0.846, 8.879, 5.037], [1.648, 8.957, 13.658], [8.918, 4.305, 6.026], [7.976, 3.886, 14.067], [3.745, 0.464, 23.899], [10.365, 7.462, 22.435], [6.231, 2.212, 22.135], [3.719, 3.746, 16.978], [6.229, 5.711, 22.142], [10.147, 3.985, 20.275], [5.726, 7.291, 15.473], [5.165, 0.42, 20.332], [2.031, 8.944, 19.206], [4.72, 8.918, 18.061], [0.98, 9.21, 22.143], [2.973, 3.486, 15.01], [0.978, 5.712, 22.148], [8.758, 5.55, 19.669], [8.386, 2.581, 17.244], [2.452, 2.213, 23.527], [4.356, 2.219, 19.764], [8.994, 3.961, 23.904], [8.955, 2.217, 21.94], [8.833, 0.142, 16.057], [9.76, 7.446, 20.157], [3.708, 2.219, 21.943], [7.935, 0.427, 19.272], [10.365, 3.962, 22.432], [1.355, 0.348, 18.21], [0.306, 2.361, 15.468], [6.956, 4.189, 17.283], [8.974, 2.152, 19.484], [6.23, 9.211, 22.14], [2.903, 0.768, 19.38], [1.912, 6.01, 19.52], [3.706, 9.21, 21.946], [3.743, 3.961, 23.902], [8.952, 5.711, 21.947], [2.451, 5.71, 23.532], [0.931, 7.424, 18.395], [2.636, 0.906, 14.24], [3.904, 9.365, 19.813], [2.451, 9.21, 23.53], [9.152, 9.456, 19.797], [8.994, 0.464, 23.894], [8.992, 7.462, 23.905], [7.7, 9.21, 23.528], [1.824, 4.574, 16.985], [10.368, 0.462, 22.427], [6.553, 3.96, 23.953], [3.702, 5.711, 21.945], [7.702, 2.213, 23.524], [3.742, 7.461, 23.9], [5.118, 0.462, 22.429], [6.555, 0.464, 23.953], [1.302, 3.96, 23.959], [1.037, 4.132, 18.69], [7.7, 5.71, 23.53], [5.045, 4.063, 20.398], [3.861, 5.628, 19.839], [1.305, 0.463, 23.953], [1.302, 7.464, 23.963], [6.552, 7.462, 23.956], [4.306, 5.731, 17.865], [10.376, 0.409, 20.268], [10.242, 9.164, 18.162], [5.114, 3.961, 22.428], [8.954, 9.208, 21.945], [5.295, 2.737, 18.074], [10.171, 5.686, 18.211], [0.98, 2.214, 22.14], [5.115, 7.46, 22.429], [2.203, 7.377, 16.857], [4.216, 7.512, 16.846], [7.397, 5.896, 18.26], [7.761, 3.711, 19.408], [4.546, 5.046, 13.734], [4.648, 7.447, 20.308], [2.024, 2.078, 15.384], [4.056, 9.072, 15.317], [5.372, 4.244, 16.032], [5.508, 8.326, 14.094], [2.504, 9.802, 14.93], [9.262, 8.534, 15.261], [0.826, 5.285, 11.965], [9.042, 4.757, 13.17], [6.342, 0.35, 16.962], [0.273, 2.153, 18.427], [2.656, 1.808, 17.024], [0.984, 5.572, 15.0], [8.439, 2.35, 14.313], [2.93, 3.621, 19.155], [1.529, 10.043, 16.356], [9.165, 1.79, 15.814]]}, "structure_after_r2SCAN": {"cell_angstrom": [10.5, 10.5, 29.0], "elements": "Si Si O O Si O O Si O Si Si Si O O O O Si Si O O O O Si O O O O O Si O Si O O O O O Si O Si O Si O O O O O O O O O Si O Si Si Si Si O Si O O O O O Si Si O O O O O O Si O Hf O Hf O O O O O O O O O Hf O Hf Hf O O O O O O Hf Hf O Hf Hf O O O O O O Hf Hf O Hf Hf Hf O O Hf O Hf O O Hf O Hf O O Hf Hf O Hf O O O O O O Hf O O O O Hf O Hf O O Tl O Ge O O Ge Ge Tl O O Tl O O Tl O O O Ge", "tags": "011000010001101000101101010110100101011010111000000101110001111011010101222121111121211212211212111121122221112122212222222212112221112211221111111111111111111111", "positions_angstrom": [[4.136, 7.156, 6.236], [7.132, 10.16, 12.04], [7.961, 3.102, 11.034], [8.192, 3.64, 8.555], [0.783, 10.255, 5.888], [3.46, 0.611, 8.92], [5.888, 6.121, 8.455], [2.057, 6.019, 11.019], [10.328, 5.417, 7.833], [1.398, 2.364, 6.382], [1.23, 7.497, 5.807], [5.335, 8.11, 11.627], [8.564, 9.642, 11.402], [1.045, 3.868, 5.958], [3.023, 2.482, 10.419], [9.166, 0.664, 8.753], [3.33, 0.616, 7.313], [4.938, 7.411, 8.852], [4.348, 8.625, 12.836], [4.761, 0.127, 6.774], [6.719, 3.69, 13.189], [6.341, 7.297, 12.608], [5.347, 4.935, 7.433], [2.89, 10.236, 11.382], [4.253, 4.158, 8.342], [6.054, 9.441, 11.068], [7.31, 9.97, 6.989], [1.428, 6.304, 9.585], [9.661, 8.475, 11.02], [4.71, 5.647, 6.117], [8.916, 3.759, 9.963], [0.608, 2.029, 7.763], [0.932, 1.259, 5.253], [1.061, 0.706, 9.957], [3.703, 7.352, 7.795], [3.298, 5.001, 10.767], [5.804, 9.42, 7.058], [5.381, 3.382, 10.847], [9.79, 5.658, 11.924], [8.168, 1.87, 6.608], [10.483, 1.535, 9.144], [9.794, 10.191, 6.485], [6.932, 9.721, 13.631], [6.686, 1.224, 12.017], [2.442, 7.422, 11.716], [0.265, 6.257, 5.364], [1.03, 7.616, 7.437], [5.348, 8.243, 5.99], [2.071, 10.156, 6.907], [5.714, 8.797, 8.561], [7.937, 3.423, 6.981], [10.246, 2.868, 10.002], [8.584, 0.428, 7.232], [2.63, 0.893, 10.259], [4.005, 3.739, 10.008], [2.045, 8.973, 12.06], [6.418, 3.913, 6.804], [10.377, 4.962, 6.271], [2.784, 7.264, 5.38], [4.634, 7.338, 10.409], [0.571, 9.124, 11.409], [9.251, 5.254, 10.439], [8.191, 4.771, 15.463], [0.256, 6.779, 8.602], [6.602, 2.82, 11.785], [9.448, 7.228, 12.056], [2.973, 2.084, 6.683], [9.77, 7.811, 9.478], [0.846, 8.879, 5.037], [1.829, 9.064, 13.684], [8.918, 4.305, 6.026], [8.127, 3.975, 14.074], [4.204, 0.634, 23.855], [10.824, 7.631, 22.392], [6.69, 2.382, 22.091], [4.124, 3.887, 16.911], [6.688, 5.881, 22.099], [10.593, 4.155, 20.234], [5.956, 7.394, 15.38], [5.594, 0.586, 20.287], [2.458, 9.107, 19.182], [5.122, 9.072, 18.002], [1.438, 9.38, 22.099], [3.4, 3.6, 14.95], [1.436, 5.882, 22.105], [9.197, 5.722, 19.65], [8.801, 2.841, 17.247], [2.911, 2.382, 23.483], [4.782, 2.38, 19.716], [9.452, 4.13, 23.86], [9.413, 2.387, 21.896], [9.442, 0.424, 16.172], [10.245, 7.613, 20.146], [4.166, 2.389, 21.899], [8.375, 0.619, 19.242], [10.823, 4.131, 22.388], [1.745, 0.526, 18.166], [0.65, 2.73, 15.305], [7.32, 4.394, 17.287], [9.405, 2.345, 19.446], [6.688, 9.38, 22.096], [3.346, 0.932, 19.282], [2.364, 6.162, 19.483], [4.164, 9.379, 21.903], [4.202, 4.131, 23.858], [9.41, 5.88, 21.903], [2.91, 5.88, 23.488], [1.336, 7.594, 18.406], [2.824, 1.046, 14.145], [4.335, 9.536, 19.761], [2.91, 9.38, 23.487], [9.565, 9.633, 19.766], [9.452, 0.634, 23.85], [9.451, 7.631, 23.862], [8.159, 9.38, 23.484], [2.24, 4.723, 16.926], [10.827, 0.632, 22.383], [7.011, 4.13, 23.909], [4.161, 5.88, 21.902], [8.161, 2.382, 23.48], [4.201, 7.63, 23.856], [5.576, 0.632, 22.385], [7.013, 0.633, 23.909], [1.761, 4.13, 23.915], [1.485, 4.32, 18.656], [8.159, 5.88, 23.486], [5.482, 4.229, 20.346], [4.317, 5.804, 19.795], [1.764, 0.632, 23.91], [1.761, 7.633, 23.919], [7.011, 7.632, 23.912], [4.729, 5.916, 17.821], [10.818, 0.569, 20.213], [10.638, 9.308, 18.139], [5.573, 4.131, 22.384], [9.413, 9.377, 21.901], [5.716, 2.883, 18.012], [10.599, 5.852, 18.177], [1.439, 2.383, 22.096], [5.574, 7.629, 22.386], [2.538, 7.527, 16.819], [4.534, 7.685, 16.8], [7.822, 6.086, 18.266], [8.19, 3.897, 19.425], [4.728, 5.272, 13.671], [5.117, 7.616, 20.265], [2.346, 2.271, 15.297], [4.353, 9.277, 15.266], [5.754, 4.44, 15.99], [5.719, 8.461, 14.032], [2.777, 9.952, 14.872], [9.85, 8.829, 15.333], [0.9, 5.36, 11.967], [9.125, 4.781, 13.072], [6.83, 0.501, 16.877], [0.692, 2.339, 18.374], [2.971, 1.942, 16.93], [1.045, 5.641, 15.058], [8.622, 2.455, 14.37], [3.37, 3.774, 19.09], [1.839, 10.17, 16.318], [9.571, 2.075, 15.809]]}, "run_times": ["melt and quench of 2 cells with the learned potential PET-MAD, 64 runs (162 atoms): 2,270 to 5,699 s each on 4 vCPUs (AMD EPYC, Intel Xeon).", "r²SCAN relaxation, 128 runs (162 atoms): 89 to 699 s each on 16 vCPUs (AMD EPYC, Intel Xeon).", "HSE06 single point, 4 runs (162 atoms): 408 to 1,136 s each on 16 vCPUs (AMD EPYC, Intel Xeon)."]}